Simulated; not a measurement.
{"formula": "CaYCuSe3", "space_group": "Cmcm", "property": "Seebeck coefficient against doping and temperature", "of": {"carriers": "electrons"}, "method": {"name": "Boltzmann equation at a constant relaxation time, on r²SCAN's bands with spin–orbit coupling", "program": "The DFT code and BoltzTraP2 26.3.1", "known_error": "In our only tests with gaps over 1 eV in r²SCAN, on three oxides and TiCoSb, whose gaps reach 2.2 eV, it fell short of all 14 measured coefficients, typically by a third. Our checks add no k-points between the lines that a note describes, so a value can occasionally be off by several times what they show, above all where many bands cross near an edge, as in a supercell."}, "notes": ["Each mass is that of one parabolic band with as many electrons and the same conductivity or Seebeck coefficient.", "The values without an axis are for grains of all orientations side by side.", "While one sign of carrier conducts, the coefficient depends on how the relaxation time changes with energy, and not on its length. The second set of values has scattering in proportion to the density of states, which in doped crystals missed measurements by more, nearly always falling short, and sometimes had the wrong sign.", "The highest power factor is sought among the dopings of 10¹⁷ to 10²¹ per cm³ that give the coefficient the carriers' own sign, and leave the Fermi level within 0.5 eV of the gap.", "Doping only moves the Fermi level in the static crystal's bands, which is crude at 10²¹ per cm³. Phonon drag and polarons are left out, and whether the crystal can be so doped or so heated isn't calculated.", "The remaining notes are on the crystal's structure and ground state.", "r²SCAN puts Cu's and Ag's filled d levels too high, so such a compound's gap is typically 0.6 to 1.1 eV too narrow, and can close."], "structure": {"cell": {"a": 3.994, "b": 13.166, "c": 10.63}, "sites": [["Ca", "4c", 0, 0.2432, 0.25], ["Y", "4a", 0, 0, 0], ["Cu", "4c", 0, 0.5245, 0.25], ["Se", "4c", 0, 0.9126, 0.25], ["Se", "8f", 0, 0.3579, 0.5735]], "relaxed_in": "r²SCAN", "starting_structure": "a calculated one, made by putting other elements into a structure from the Materials Project or the Crystallography Open Database and relaxing it with the learned potential PET-OMat"}, "values": {"net_doping_per_cm3": [1e+18, 1e+19, 1e+20, 1e+21], "seebeck_coefficient_microvolt_per_K": {"300 K": [-478, -282, -108, -28], "600 K": [-564, -367, -179, -54], "900 K": [-615, -419, -227, -78]}, "seebeck_coefficient_with_scattering_by_density_of_states_microvolt_per_K": {"300 K": [-441, -247, -80, -10], "600 K": [-521, -324, -138, -24], "900 K": [-566, -370, -178, -42]}, "seebeck_coefficient_by_axis_microvolt_per_K": {"a": {"300 K": [-476, -280, -108, -33], "600 K": [-564, -367, -180, -62], "900 K": [-620, -423, -232, -87]}, "b": {"300 K": [-494, -297, -117, -12], "600 K": [-572, -374, -181, -30], "900 K": [-611, -415, -219, -48]}, "c": {"300 K": [-472, -276, -103, null], "600 K": [-556, -358, -171, null], "900 K": [-601, -408, -216, null]}}, "conductivity_over_relaxation_time_1e18_per_ohm_m_s": {"300 K": [0.04, 0.4, 4.0, 35], "600 K": [0.039, 0.39, 3.9, 34], "900 K": [0.038, 0.38, 3.8, 33]}, "conductivity_over_relaxation_time_by_axis_1e18_per_ohm_m_s": {"a": {"300 K": [0.076, 0.76, 7.5, 71], "600 K": [0.075, 0.75, 7.4, 71], "900 K": [0.074, 0.74, 7.3, 70]}, "b": {"300 K": [0.019, 0.19, 2.2, 16], "600 K": [0.021, 0.21, 2.2, 16], "900 K": [0.021, 0.21, 2.1, 15]}, "c": {"300 K": [0.023, 0.23, 2.2, null], "600 K": [0.022, 0.22, 2.1, null], "900 K": [0.021, 0.2, 2.0, null]}}, "undoped_seebeck_coefficient_microvolt_per_K": {"600 K": -243, "900 K": -221}, "undoped_seebeck_coefficient_with_scattering_by_density_of_states_microvolt_per_K": {"600 K": -488, "900 K": -458}, "undoped_seebeck_coefficient_by_axis_microvolt_per_K": {"a": {"600 K": -555, "900 K": -399}, "b": {"600 K": -309, "900 K": -260}, "c": {"600 K": 337, "900 K": 170}}, "undoped_conductivity_over_relaxation_time_1e18_per_ohm_m_s": {"600 K": 2.3e-05, "900 K": 0.0026}, "undoped_conductivity_over_relaxation_time_by_axis_1e18_per_ohm_m_s": {"a": {"600 K": 3.7e-05, "900 K": 0.0044}, "b": {"600 K": 1.2e-05, "900 K": 0.0014}, "c": {"600 K": 2.1e-05, "900 K": 0.0021}}, "undoped_carriers_of_each_sign_per_cm3": {"600 K": 360000000000000.0, "900 K": 4.4e+16}, "fermi_level_above_the_conduction_band_bottom_eV": {"300 K": [-0.08, -0.02, 0.08, 0.39], "600 K": [-0.21, -0.09, 0.06, 0.38], "900 K": [-0.37, -0.19, 0.02, 0.37]}, "conductivity_mass_in_electron_masses": {"300 K": [0.71, 0.71, 0.71, 0.81], "600 K": [0.72, 0.72, 0.72, 0.83], "900 K": [0.73, 0.74, 0.74, 0.85]}, "seebeck_mass_in_electron_masses": {"300 K": [0.89, 0.88, 0.86, 0.94], "600 K": [0.86, 0.86, 0.86, 0.92], "900 K": [0.87, 0.87, 0.87, 0.9]}, "highest_power_factor_over_relaxation_time_1e10_W_per_m_K2_s": {"300 K": 4.8, "600 K": 13, "900 K": 24}, "doping_at_that_power_factor_per_cm3": {"300 K": 6e+19, "600 K": 2e+20, "900 K": 4e+20}, "seebeck_coefficient_at_that_power_factor_microvolt_per_K": {"300 K": -138, "600 K": -133, "900 K": -135}, "gap_of_these_bands_eV": 1.26}, "ground_state": {"method": "r²SCAN", "program": "dft", "energy_above_hull_meV_per_atom": 0, "magnetic_order": "none"}, "notes_on_the_results": {"notes": ["The bands have a gap of 1.26 eV, against a gap of 1.31 eV without spin–orbit coupling.", "Within 0.3 eV of their bottom, the conduction bands have minima at the zone-boundary point k = (0, 1, 0) (one valley). Here k is in the reciprocal axes of the conventional cell. Valleys with a barrier of under 15 meV between them count as one. Where two bands cross, the interpolation can make the crossing look like a valley.", "The sums count the calculated bands' states within 1.2 eV of the band edges, with BoltzTraP2's limit on the Fermi function's argument (fd._FD_XMAX) set to 60. For the second set, our script finds the mean squared velocity at each energy in bins of 0.005 meV, on up to eight randomly shifted k-meshes.", "BoltzTraP2 interpolated the bands from 216 k-points that symmetry leaves distinct, and misses further points near the edges by about 1 meV. The crystal's lattice planes lie up to 10.6 Å apart, so each k-point near a band edge was put on a line of 12 across the zone, at right angles to those planes. As a check, the sums were repeated with lines of half as many, and with a Fourier series that is smoother from one line to the next, each time with other random shifts. That changes the given tables of Seebeck coefficients and conductivities by 5% or less, with a coefficient's size taken as at least 86 μV/K and at most 500. Any that it changes by over 5%, or doesn't give, is null, as is an axis's coefficient wherever its conductivity is. So is any mass or power factor that rests on one, or itself changes by over 10%, or whose best doping isn't settled.", "The undoped values hang on the gap, and the coefficient above all on the assumption that electrons and holes have the same relaxation time. At 600 and 900 K they hold only for a perfect crystal, since a real one's defects can outnumber so few carriers. At 300 K so few carriers cross the gap that they aren't given."]}, "run_times": {"this_property": ["r²SCAN+SOC single point with band energies, 3 runs (12 atoms, 48 k-points): from 12 s (bands at 4 k-points) to 65 s (bands at 60 k-points) on 16 vCPUs (Intel Xeon), summing to 1.9 min.", "r²SCAN+SOC single point with band energies (12 atoms, 48 k-points, bands at 150 k-points): 2.4 min on 16 vCPUs (Intel Xeon).", "BoltzTraP2, band interpolation and Boltzmann transport, 3 runs (12 atoms, 9 bands): from 10 s (216 irreducible k-points) to 14 s (126 irreducible k-points) on 4 vCPUs (AMD EPYC), summing to 35 s.", "BoltzTraP2, band interpolation and search for valleys (12 atoms, 9 bands, 72 irreducible k-points): 3 s on 4 vCPUs (AMD EPYC).", "Together these used 71 vCPU-minutes."]}}